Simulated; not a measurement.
{"title": "NH₃ forming from NH₂ and a neighbouring NH, on bare tetragonal W₂N(001), of the β-Mo₂N type (after 3 HCl)", "sort": "an anion's removal by a neighbour's proton", "process": "chemical etching, by neutral molecules or atoms in a vacuum, with no ions, light or solvent", "equation": "*NH₂ + *NH → *N + NH₃(g)", "notation": "A star marks an atom that is bound to the rest of the solid, a dot a dangling bond, and (g) one molecule or atom in the gas.", "surface": "bare tetragonal W₂N(001), of the β-Mo₂N type. The surface had already been through *W + *N + HCl(g) → *W–Cl + *N–H. Then came *W + *NH + HCl(g) → *W–Cl + *NH–H. Then came *W + *N + HCl(g) → *W–Cl + *N–H. Each earlier step gave the lowest such product that a search found, whatever its barrier. Their halogens were then tried in other places nearby, which gave no form over 0.1 eV lower.", "series": [{"series": "An anion takes a neighbour's proton and leaves (the earlier steps: 3 × HCl)", "what_changes": "the surface and its site", "here": "bare tetragonal W₂N(001), of the β-Mo₂N type; NH₂"}], "method": {"slab": "The slab was cut from the bulk crystal, with 4 atomic layers. The lowest 2 are held at the bulk's places. The best arrangements from annealing with the learned potential PET-MAD-S were at most 0.01 eV lower in DFT. For this record DFT relaxed all but the 48 held atoms of the slab's 102 (W₆₄N₃₂H₃Cl₃), in a periodic cell of 12.10 by 12.10 Å at 90° (1.46 nm²) that is 22.5 Å high.", "dft": "Plane-wave PAW DFT, with a cutoff of 510 eV (around which the plane waves fade out), a 3×3 mesh of k-points centred on Γ, Gaussian smearing of 0.2 eV and a dipole correction. Each gas is one molecule in a box, at the same cutoff. Structures were converged on r²SCAN+rVV10's own forces, to 0.03 eV/Å unless a doubt says otherwise, by our optimiser, in which a learned potential only chooses the next point. Each energy is then a single point with a search for lower electronic states, magnetic ones included. The values in rev-vdW-DF2 and RPBE are such single points on r²SCAN+rVV10's structures, and not those methods' own minima or saddles. RPBE has no dispersion term, so can put a state that dispersion binds, as it does a large adsorbed molecule, far too high.", "search": "Paths were searched with the potential PET-MAD (PET-MAD-S 1.6, learned from r²SCAN without spin), with D3(BJ) added. From 1 choice of reacting atoms it relaxed 95 poses with the bonds half made, tried to climb from 1 of them to saddles, and drove the bonds from 10 other starts, and found 11 paths, repeats included. 3 of the lowest paths were then tried in DFT. The record gives the lowest, preferring those without side reactions. Each saddle has a negative curvature in DFT, and was followed down on both sides. A lower path, or another reaction altogether, may exist. Beside those counts, a second search from 21 new starts, with another learned potential, offered DFT two further paths. The path that is given came from it. The lowest product was also sought by a second search, from new starts.", "zero_point_terms": "They are harmonic, from the vibrations of 13 atoms at and around the reacting bonds, with all the others held."}, "known_errors": ["This sort of step hasn't been checked against measurements. Where 17 saddles from the same search were set against experiments, mostly for small molecules on silicon and metals, r²SCAN+rVV10's energy from the gas was off by 0.38 eV on average (70% of their mean size), and too low in 16. In a related check of 14 measured bonds of H, O, Cl and I atoms to metals, r²SCAN+rVV10 overbound by a mean 12% (28% in the four with a halogen), where RPBE erred by 5%.", "In a random 44 steps with a whole barrier, a harder search from another seed moved that by a mean 0.04 eV (3%), and lowered no highest saddle by over 0.05 eV, but in two it found only a barrier 0.3 or 0.5 eV (5 or 48%) higher. Of eight with a partial or stray path, it lowered one by 1.05 eV (75% of those barriers' mean). Of 11 with no barrier, it gave a saddle in one. ", "Energies are electronic ones, extrapolated to no smearing, with no zero-point, thermal or entropy terms and no spin–orbit coupling. They hold for this slab and coverage, and the slab's size wasn't varied for this case.", "A surface that earlier steps prepared may not be in its lowest form. "], "doubts": ["This ordered crystal is a model of the cubic phase, whose N atoms are disordered.", "Some of these results are doubtful; see the notes after them."], "reacting_bonds": {"mechanism_searched": "A proton moves from NH to NH₂, which leaves as NH₃.", "site_and_mechanism": "directly", "bonds_to_form": ["N81–H102"], "bonds_to_break": ["N84–H102"], "bonds_free_to_break_or_stay": ["N81–W80", "N81–W93"]}, "outcome": "One saddle was found on the path. The step's largest rise is from the surface before the step to the products apart.", "values": [{"quantity": "barrier", "definition": "The energy of the saddle less that of the surface before the step.", "eV": {"r²SCAN+rVV10": 1.98, "rev-vdW-DF2": 1.95, "RPBE": 1.92}, "agreement": "The slab's 2 methods with dispersion span 0.03 eV, or 2% of r²SCAN+rVV10's value.", "zero_point_term_to_add_eV": {"r²SCAN+rVV10": -0.16}}, {"quantity": "reverse barrier", "definition": "The energy of the saddle less that of the path's end.", "eV": {"r²SCAN+rVV10": 1.44, "rev-vdW-DF2": 1.42, "RPBE": 1.36}, "agreement": "The slab's 2 methods with dispersion span 0.02 eV, or 1% of r²SCAN+rVV10's value.", "zero_point_term_to_add_eV": {"r²SCAN+rVV10": -0.19}}, {"quantity": "largest rise", "definition": "Each method's own largest rise from one state to a later one, between the reactants and the products, among the states that it calculated. In r²SCAN+rVV10 it's from the surface before the step to the products apart. In r²SCAN+rVV10 its surface after the step lies 0.41 eV above the lowest product found, so a better way to the gas may need up to that much less.", "eV": {"r²SCAN+rVV10": 2.27, "rev-vdW-DF2": 2.12, "RPBE": 1.92}, "agreement": "The slab's 2 methods with dispersion span 0.15 eV, or 7% of r²SCAN+rVV10's value.", "zero_point_term_to_add_eV": {"r²SCAN+rVV10": -0.1}}, {"quantity": "reaction energy", "definition": "The energy of the products apart less that of the surface before the step. It's negative where the step releases energy. The surface after was relaxed from this path's end, and may not be in its lowest form.", "eV": {"r²SCAN+rVV10": 2.27, "rev-vdW-DF2": 2.12, "RPBE": 1.53}, "agreement": "The slab's 2 methods with dispersion agree on the sign, and span 0.15 eV, or 7% of r²SCAN+rVV10's value. RPBE, without dispersion, has the same sign as r²SCAN+rVV10.", "zero_point_term_to_add_eV": {"r²SCAN+rVV10": -0.1}}, {"quantity": "reaction energy to the lowest product found", "definition": "The same equation's energy, to the lowest product of a separate search over sites and conformers, which a learned potential proposed and DFT relaxed. No path to that product was calculated. This case's series take this value. Its route or site: directly. In it W80 is bonded to N84, Cl101, W72, W56, W65 and W94; N84 is bonded to W96, W89, W75, W51 and W80; W93 is bonded to N64, N88, Cl101 and W77. The lowest product also has W51–N84, W73–Cl97, W80–Cl101, W89–Cl97 and W93–Cl101 formed, and W73–Cl101, W76–Cl97, W89–Cl101 and W90–Cl97 parted, which its energy includes.", "eV": {"r²SCAN+rVV10": 1.85, "rev-vdW-DF2": 1.68, "RPBE": 1.12}, "agreement": "The slab's 2 methods with dispersion agree on the sign, and span 0.17 eV, or 9% of r²SCAN+rVV10's value. RPBE, without dispersion, has the same sign as r²SCAN+rVV10."}, {"quantity": "reaction energy before anything leaves", "definition": "The energy of the path's end less that of the surface before the step.", "eV": {"r²SCAN+rVV10": 0.54, "rev-vdW-DF2": 0.53, "RPBE": 0.56}, "agreement": "The slab's 2 methods with dispersion agree on the sign, and span 0.01 eV, or 2% of r²SCAN+rVV10's value. RPBE, without dispersion, has the same sign as r²SCAN+rVV10.", "zero_point_term_to_add_eV": {"r²SCAN+rVV10": 0.04}}, {"quantity": "desorption energy of what leaves", "definition": "The energy of the products apart less that of the path's end. It includes the surface's relaxation afterwards, and no barrier to it was searched for. In r²SCAN+rVV10 its surface after the step lies 0.41 eV above the lowest product found, so a better way to the gas may need up to that much less.", "eV": {"r²SCAN+rVV10": 1.73, "rev-vdW-DF2": 1.59, "RPBE": 0.97}, "agreement": "The slab's 2 methods with dispersion agree on the sign, and span 0.14 eV, or 8% of r²SCAN+rVV10's value. RPBE, without dispersion, has the same sign as r²SCAN+rVV10.", "zero_point_term_to_add_eV": {"r²SCAN+rVV10": -0.14}}], "rate_constants": {"about": "log₁₀ of rates in s⁻¹ over one saddle at one site, by harmonic transition-state theory. Each takes its method's energies, and r²SCAN+rVV10's quantum vibrations of the atoms that the zero-point terms cover, with those under 50 cm⁻¹ raised to that. The spread is that of the methods with dispersion. It isn't the whole error, since tunnelling, other paths, anharmonic motion and the other atoms' entropy are left out. None is given where a barrier is too low for the theory, or from a molecule that the method binds by under 3kT. They haven't been checked against measurements, and aren't rates of growth or etching.", "tables": [{"of": "From the surface before the step over the saddle. The products lie above this saddle, so the whole step can be far slower.", "rates": [{"celsius": 25, "log10_per_second": {"r²SCAN+rVV10": -17.8, "rev-vdW-DF2": -17.4, "RPBE": -16.8}, "spread_in_decades": 0.4}, {"celsius": 250, "log10_per_second": {"r²SCAN+rVV10": -4.3, "rev-vdW-DF2": -4.1, "RPBE": -3.7}, "spread_in_decades": 0.2}, {"celsius": 600, "log10_per_second": {"r²SCAN+rVV10": 2.9, "rev-vdW-DF2": 3.1, "RPBE": 3.3}, "spread_in_decades": 0.2}]}, {"of": "Backwards from the path's end over the saddle.", "rates": [{"celsius": 25, "log10_per_second": {"r²SCAN+rVV10": -8.1, "rev-vdW-DF2": -7.8, "RPBE": -6.8}, "spread_in_decades": 0.3}, {"celsius": 250, "log10_per_second": {"r²SCAN+rVV10": 1.1, "rev-vdW-DF2": 1.3, "RPBE": 1.9}, "spread_in_decades": 0.2}, {"celsius": 600, "log10_per_second": {"r²SCAN+rVV10": 6.1, "rev-vdW-DF2": 6.2, "RPBE": 6.5}, "spread_in_decades": 0.1}]}]}, "notes": ["In rev-vdW-DF2 the atoms' moments differ much from r²SCAN+rVV10's in the surface before the step, the saddle, the path's end and the surface after the step.", "In RPBE the atoms' moments differ much from r²SCAN+rVV10's in the surface before the step, the saddle, the path's end and the surface after the step."], "states": {"about": "All of these are r²SCAN+rVV10's, unless a key names another method. An atom's number is its place in the cell, and a bonded neighbour is any atom within about 1.3 times the sum of the covalent radii, which at a saddle can be a mere contact. Energies count from the surface before the step, with any arriving gas far away. An imaginary wavenumber is from DFT's curvature along a direction that the optimiser's model gave, so its size is a lower limit. Stiff vibrations are the harmonic ones above 1300 cm⁻¹, of the atoms around the reacting bonds alone. Atoms' moments are Hirshfeld's. Where a molecule has no bound empty level, its LUMO is a state of its box. A d band's centre is taken from 10 eV below the Fermi level to 5 eV above. The dipole is the whole cell's, and is positive where its positive end is on top.", "in_order": [{"state": "the surface before the step", "is": "a minimum", "energy_eV": 0.0, "lengths_Å": {"N81–H102": 3.32, "N84–H102": 1.03, "N81–W80": 2.18, "N81–W93": 2.16}, "stiff_vibrations_per_cm": [1521, 3333, 3391, 3499], "bonded_neighbours_Å": {"W80": "N81 2.18, N84 2.42, W72 2.60, W56 2.73, W65 2.76, W51 2.80, W94 3.34", "N81": "H98 1.02, H100 1.02, W93 2.16, W80 2.18", "N84": "H102 1.03, W96 2.17, W89 2.18, W75 2.28, W80 2.42", "W93": "N64 2.02, N88 2.10, N81 2.16, W77 3.19", "H102": "N84 1.03"}, "bader_charges_e": {"W80": 0.62, "N81": -1.31, "N84": -1.42, "W93": 1.13, "H102": 0.36}, "moments_muB": {"cell": 0.17, "W80": 0.0, "N81": 0.0, "N84": 0.0, "W93": 0.02, "H102": 0.0}, "work_function_eV": 3.96, "d_band_centres_from_the_fermi_level_eV": {"W80": -0.37, "W93": -0.53}, "cell's_moment_by_method_muB": {"r²SCAN+rVV10": 0.2, "rev-vdW-DF2": 0.0, "RPBE": 0.0}, "dipole_e_Å": 0.37}, {"state": "the path's start", "is": "a minimum", "energy_eV": 0.0, "lengths_Å": {"N81–H102": 3.32, "N84–H102": 1.03, "N81–W80": 2.18, "N81–W93": 2.16}}, {"state": "the saddle", "is": "a saddle", "energy_eV": 1.98, "lengths_Å": {"N81–H102": 1.42, "N84–H102": 1.23, "N81–W80": 2.11, "N81–W93": 3.72}, "angles_deg": {"N84–H102–N81": 139, "W80–N81–H102": 83, "W93–N81–H102": 124}, "imaginary_wavenumber_per_cm": 1435, "stiff_vibrations_per_cm": [1339, 1481, 1547, 3460, 3551], "bonded_neighbours_Å": {"W80": "N81 2.11, N84 2.47, W72 2.66, W65 2.72, W51 2.76, W56 2.78, W93 3.33, W94 3.37", "N81": "H98 1.01, H100 1.02, W80 2.11", "N84": "H102 1.23, W96 2.13, W75 2.13, W89 2.18, W80 2.47", "W93": "N64 2.01, N88 2.06, W55 2.64, W79 2.85, W56 3.03, W77 3.25, W80 3.33", "H102": "N84 1.23"}, "bader_charges_e": {"W80": 0.62, "N81": -1.24, "N84": -1.47, "W93": 0.76, "H102": 0.48}, "moments_muB": {"cell": 0.46, "W80": 0.01, "N81": 0.01, "N84": 0.0, "W93": 0.11, "H102": 0.0}, "work_function_eV": 4.12, "dipole_e_Å": 0.24}, {"state": "the path's end", "is": "a minimum", "energy_eV": 0.54, "lengths_Å": {"N81–H102": 1.02, "N84–H102": 2.96, "N81–W80": 2.22, "N81–W93": 3.63}, "stiff_vibrations_per_cm": [1611, 1635, 3360, 3456, 3511], "bonded_neighbours_Å": {"W80": "N81 2.22, N84 2.29, W56 2.64, W72 2.68, W65 2.70, W93 3.14, W94 3.16", "N81": "H102 1.02, H98 1.02, H100 1.02, W80 2.22", "N84": "W96 2.10, W89 2.12, W75 2.17, W51 2.23, W80 2.29", "W93": "N64 2.01, N88 2.08, W55 2.66, W79 2.81, W56 3.01, W80 3.14, W77 3.30", "H102": "N81 1.02"}, "bader_charges_e": {"W80": 0.57, "N81": -1.17, "N84": -1.56, "W93": 0.72, "H102": 0.39}, "moments_muB": {"cell": 0.15, "W80": -0.01, "N81": 0.0, "N84": 0.0, "W93": 0.03, "H102": 0.0}, "work_function_eV": 3.92, "dipole_e_Å": 0.41, "other_bonds_since_the_reactants": "W51–N84 formed"}, {"state": "the surface after the step", "is": "a minimum", "bonded_neighbours_Å": {"W80": "N84 2.27, 8 W at 2.63 to 3.19", "N84": "W96 2.09, W89 2.10, W75 2.19, W51 2.24, W80 2.27", "W93": "N64 2.01, N88 2.11, W55 2.70, W79 2.82, W56 2.98, W80 3.05, W77 3.26"}, "bader_charges_e": {"W80": 0.29, "N84": -1.56, "W93": 0.73}, "moments_muB": {"cell": 0.13, "W80": 0.0, "N84": 0.0, "W93": 0.02}, "work_function_eV": 4.27, "cell's_moment_by_method_muB": {"r²SCAN+rVV10": 0.1, "rev-vdW-DF2": 0.0, "RPBE": 0.0}, "dipole_e_Å": 0.12, "other_bonds_since_the_reactants": "W51–N84 formed"}, {"state": "the leaving gas", "is": "a molecule of NH₃", "lengths_Å": {"N81–H102": 1.01}, "stiff_vibrations_per_cm": [1669, 1669, 3474, 3591, 3592], "bonded_neighbours_Å": {"N81": "H98 1.01, H102 1.01, H100 1.01", "H102": "N81 1.01"}, "bader_charges_e": {"N81": -1.05, "H102": 0.35}, "homo_lumo_gap_eV": {"r²SCAN+rVV10": 6.23}}]}, "structures": {"about": "Positions in Å of the reacting groups and the atoms that hold them, with the vacuum along +z. The minima and saddles are r²SCAN+rVV10's. The slab is periodic in its plane, so two bonded atoms may be printed a cell apart.", "the path's start": "W51 3.07 9.04 10.07; W55 -3.06 9.06 10.15; W56 -0.01 12.12 10.25; N64 -1.51 10.61 10.08; W65 3.04 12.17 10.34; W72 -0.04 9.04 10.31; W75 4.46 7.66 11.99; W77 -1.38 13.60 11.84; W79 -1.50 7.51 11.97; W80 1.47 10.49 11.86; N81 0.05 10.55 13.51; N84 2.98 9.02 13.05; N88 -3.08 8.99 12.38; W89 4.29 10.50 12.15; W93 -1.57 10.43 12.08; W94 1.61 13.83 12.07; W96 1.63 7.62 12.08; H98 0.10 9.76 14.15; H100 0.07 11.41 14.05; H102 2.95 9.05 14.08", "the saddle": "W51 3.05 9.06 10.03; W55 -3.06 9.07 10.15; W56 0.00 12.11 10.27; N64 -1.47 10.63 10.06; W65 3.05 12.18 10.34; W72 -0.05 9.06 10.33; W75 4.49 7.62 12.02; W77 -1.35 13.57 11.86; W79 -1.48 7.51 11.98; W80 1.58 10.49 11.88; N81 1.43 10.43 13.99; N84 3.11 8.90 13.00; N88 -3.15 8.90 12.42; W89 4.33 10.49 12.14; W93 -1.74 10.35 12.03; W94 1.58 13.85 12.08; W96 1.64 7.69 12.08; H98 0.59 10.04 14.40; H100 1.69 11.26 14.52; H102 2.46 9.47 13.88", "the path's end": "W51 3.06 9.07 10.18; W55 -3.05 9.07 10.15; W56 0.00 12.10 10.26; N64 -1.48 10.62 10.06; W65 3.05 12.15 10.35; W72 -0.05 9.03 10.33; W75 4.55 7.55 11.98; W77 -1.40 13.62 11.83; W79 -1.49 7.54 11.98; W80 1.45 10.61 11.89; N81 1.29 10.70 14.10; N84 2.99 8.99 12.40; N88 -3.15 8.92 12.42; W89 4.41 10.52 12.12; W93 -1.68 10.34 12.04; W94 1.60 13.76 12.07; W96 1.52 7.53 12.08; H98 0.57 11.37 14.38; H100 2.17 11.01 14.51; H102 1.05 9.79 14.49"}, "notes_on_the_results": {"doubts": ["Another proposed path, which might be lower, came to nothing in DFT. A fragment took another site first.", "The program warned of the electronic state or energy of the surface before the step (unconfirmed state).", "The program warned of the electronic state or energy of the path's start (unconfirmed state).", "The program warned of the electronic state or energy of the saddle (unconfirmed state)."]}, "run_times": ["search for the lowest product with the learned potential PET-MAD and D3(BJ), 4 runs (98 to 102 atoms): 182 to 345 s each on 16 vCPUs (AMD EPYC, Intel Xeon).", "r²SCAN+rVV10 relaxation, with the learned potential PET-MAD choosing the steps (96 atoms): 339 s on 16 vCPUs (AMD EPYC 9755).", "r²SCAN+rVV10 single point, with a search for lower electronic states (96 atoms): 6,359 s on 16 vCPUs (Intel Xeon).", "r²SCAN+rVV10 relaxation of a molecule in the DFT code, with the learned potential PET-MAD choosing the steps, 3 runs (2 to 4 atoms): 11 to 21 s each on 8 vCPUs (AMD EPYC, AMD EPYC 9755).", "r²SCAN+rVV10 single point of a molecule in the DFT code, with a search for lower electronic states, 3 runs (2 to 4 atoms): 14 to 25 s each on 8 vCPUs (AMD EPYC, AMD EPYC 9755).", "r²SCAN+rVV10 relaxation, with the learned potential PET-MAD choosing the steps, 19 runs (98 to 102 atoms): 717 to 11,046 s each on 32 vCPUs (AMD EPYC, AMD EPYC 9755, Intel Xeon, Intel Xeon 6975P-C).", "r²SCAN+rVV10 single point, with a search for lower electronic states, 22 runs (98 to 102 atoms): 1,208 to 6,663 s each on 32 vCPUs (AMD EPYC, AMD EPYC 9755, Intel Xeon, Intel Xeon 6975P-C).", "relaxations with the learned potential PET-MAD and D3(BJ), 3 runs (98 to 102 atoms): 165 to 499 s each on 8 vCPUs (AMD EPYC).", "search for the step's paths with the learned potential PET-MAD and D3(BJ) (102 atoms): 703 s on 16 vCPUs (AMD EPYC).", "starts for a second search with the learned potential PET-MAD and D3(BJ) (102 atoms): 306 s on 8 vCPUs (AMD EPYC).", "searches for saddles and their ends with a learned potential, and not DFT (102 atoms): 8 s on one shared H100.", "single points on a second search's paths with the learned potential PET-MAD and D3(BJ) (102 atoms): 97 s on 4 vCPUs (AMD EPYC).", "r²SCAN+rVV10 search for saddles and their ends in the DFT code, with the learned potential PET-MAD choosing the steps (102 atoms): 16,029 s on 32 vCPUs (AMD EPYC).", "first guesses at the step's saddles with the learned potential PET-MAD and D3(BJ) (102 atoms): 220 s on 16 vCPUs (Intel Xeon).", "relaxations with a learned potential, and not DFT (98 atoms): 14 s on one shared H100.", "checks of the proposed structures with the learned potential PET-MAD and D3(BJ) (102 atoms): 57 s on 8 vCPUs (AMD EPYC).", "rev-vdW-DF2 single point, with a search for lower electronic states, 2 runs (98 to 102 atoms): 358 to 449 s each on 32 vCPUs (AMD EPYC 9755).", "RPBE single point, with a search for lower electronic states, 2 runs (98 to 102 atoms): 565 to 654 s each on 32 vCPUs (AMD EPYC 9755).", "rev-vdW-DF2 single point of a molecule in the DFT code, with a search for lower electronic states (4 atoms): 12 s on 8 vCPUs (AMD EPYC).", "RPBE single point of a molecule in the DFT code, with a search for lower electronic states (4 atoms): 9 s on 8 vCPUs (AMD EPYC).", "rev-vdW-DF2 single points on 3 structures in the DFT code, with a search for lower electronic states (102 atoms): 1,282 s on 32 vCPUs (AMD EPYC 9755).", "RPBE single points on 3 structures in the DFT code, with a search for lower electronic states (102 atoms): 1,779 s on 32 vCPUs (AMD EPYC 9755).", "r²SCAN+rVV10 force constants by finite differences in the DFT code, 4 runs (98 to 102 atoms): 4,879 to 6,980 s each on 32 vCPUs (Intel Xeon 6975P-C).", "r²SCAN+rVV10 force constants by finite differences in the DFT code (4 atoms): 50 s on 8 vCPUs (AMD EPYC)."]}